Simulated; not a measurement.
{"formula": "Ca3CuAl3Sn2", "space_group": "P-62m", "property": "electric field gradients and quadrupole couplings", "method": {"name": "r²SCAN", "program": "dft", "known_error": "In our tests on 74 crystals, 83 quadrupole couplings of various elements lay typically 10% from the measured ones, and within 25% four times in five, though small ones can be far off."}, "notes": ["The gradients are for atoms at rest. Vzz is the tensor's principal value of largest size. A coupling is the size of eQVzz/h, for the isotope's tabulated quadrupole moment Q (Stone, IAEA, INDC(NDS)-0833, 2021).", "Spin–orbit coupling is left out, which can move the gradients at and beside Sn. In our tests it moved some heavy elements' by next to nothing, and Bi's in Bi₂Se₃ by over half."], "caution": "Some of these results are doubtful; see the notes after them.", "structure": {"cell": {"a": 7.264, "c": 4.462}, "sites": [["Ca", "3f", 0.4068, 0, 0], ["Cu", "1a", 0, 0, 0], ["Al", "3g", 0.7783, 0, 0.5], ["Sn", "2d", "1/3", "2/3", 0.5]], "relaxed_in": "r²SCAN", "starting_structure": "a calculated one from the Alexandria database"}, "values": {"sites": {"Ca": {"Vzz_1e21_V_per_m2": -0.96, "asymmetry": 0.52, "isotope": "43Ca", "quadrupole_coupling_size_MHz": 0.947, "highest_NQR_line_MHz": 0.197}, "Cu": {"Vzz_1e21_V_per_m2": 1.01, "asymmetry": 0.0, "Vzz_axis": "along c", "isotope": "63Cu", "quadrupole_coupling_size_MHz": 5.38, "highest_NQR_line_MHz": 2.69}, "Al": {"Vzz_1e21_V_per_m2": -0.98, "asymmetry": 0.24, "isotope": "27Al", "quadrupole_coupling_size_MHz": 3.49, "highest_NQR_line_MHz": 1.03}, "Sn": {"Vzz_1e21_V_per_m2": -23.1, "asymmetry": 0.0}}}, "ground_state": {"method": "r²SCAN", "program": "dft", "energy_above_hull_meV_per_atom": 68, "magnetic_order": "none"}, "notes_on_the_results": {"notes": ["By Löwdin's projections, Cu's d orbitals hold 9.70 electrons, and dxy + dx²−y² − (dxz + dyz)/2 − dz² is +0.06, with z along the axis of Vzz. These counts move charge from anions to cations, so they compare only between sites with like neighbours, and to about 0.03 electron. A positive imbalance makes Vzz more positive, but uneven p orbitals, which aren't counted, often outweigh it.", "At Ca, Al and Sn, a coarser mesh of k-points may change the gradient by up to a quarter, or by 0.04 × 10²¹ V/m² where it is small."]}, "run_times": {"this_property": ["r²SCAN single point with electric field gradients (9 atoms, 2,592 k-points): 20 s on 16 vCPUs (AMD EPYC).", "r²SCAN single point with electric field gradients (9 atoms, 1,134 k-points): 30 s on 4 vCPUs (AMD EPYC).", "r²SCAN single point (9 atoms, 539 k-points): 27 s on 4 vCPUs (AMD EPYC).", "Together these used 9.1 vCPU-minutes."]}}